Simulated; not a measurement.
{"formula": "Rb3PO3S", "space_group": "R3c", "property": "orbital make-up of the electronic states", "method": {"name": "r²SCAN, with Löwdin's projections of the states", "program": "our DFT code", "known_error": "In our tests on 61 crystals, our DFT code and VASP agreed within 0.05 eV on a centre and 1 point on a share nine times in ten, but another choice of orbitals often changes a share by 10 to 60% of itself, and typically moves a centre by 0.1 eV, or by 0.3 for an early metal's d and 0.7 for a metal's p."}, "notes": ["Our DFT code projects the states on free atoms' orbitals, made orthogonal by Löwdin's method, and our own script averages over energy, so counts and shares are approximate.", "A shell's centre is the mean energy of the middle 80% of its filled states, over all its element's atoms, and its marks are the means around their 10% and 90% points. Its count includes its share of the bonds, so a formally empty shell has one too.", "Energies are from the valence-band top, and states are counted down to −12 eV, or −17 for Rb 4p. A shell may have gaps between its marks, so its centre is a mean and needn't be a level. Weight in a distant band can pull a mark far out, and the centre too.", "The shares of the highest filled and the lowest empty state are means over any states that are degenerate with them. Those within 0.3 eV can differ, since a flatter band nearby can outweigh that state.", "These states are calculated without spin–orbit coupling, which would split Rb 4p.", "The remaining notes are on the crystal's structure and ground state.", "The gap in r²SCAN is typically 20 to 30% too narrow, by our tests."], "caution": "Some of these results are doubtful; see the notes after them.", "structure": {"cell": {"a": 9.686, "c": 13.664}, "sites": [["Rb", "18b", 0.0007, 0.3077, 0], ["P", "6a", 0, 0, 0.2892], ["O", "18b", 0.0094, 0.1559, 0.8225], ["S", "6a", 0, 0, 0.1338]], "relaxed_in": "r²SCAN", "starting_structure": "a calculated one, made by putting other elements into a structure from the Materials Project or the Crystallography Open Database and relaxing it with the learned potential PET-OMat"}, "values": {"filled_shells": {"Rb 4p": {"electrons_per_atom": 6.0, "centre_eV": -9.77, "lower_mark_eV": -10.1, "upper_mark_eV": -9.5}, "P 3p": {"electrons_per_atom": 1.5, "centre_eV": -5.49, "lower_mark_eV": -11.7, "upper_mark_eV": -3.7}, "O 2p": {"electrons_per_atom": 5.1, "centre_eV": -2.52, "lower_mark_eV": -5.4, "upper_mark_eV": -0.6}, "S 3p": {"electrons_per_atom": 5.0, "centre_eV": -0.73, "lower_mark_eV": -3.8, "upper_mark_eV": 0.0}}, "shares_within_0.3_eV_of_the_valence_band_top_percent": {"S 3p": 73, "O 2p": 23, "the rest": 4}, "shares_within_0.3_eV_of_the_conduction_band_bottom_percent": {"S 3p": 2, "O 2p": 1, "the rest": 97}, "shares_of_the_highest_filled_state_percent": {"S 3p": 76, "O 2p": 20, "the rest": 4}, "shares_of_the_lowest_empty_state_percent": {"S 3p": 1, "the rest": 99}}, "ground_state": {"method": "r²SCAN", "program": "our DFT code", "energy_above_hull_meV_per_atom": 22, "magnetic_order": "none"}, "notes_on_the_results": {"notes": ["What a shell has below the lowest energy that is counted, as in the 2s bands of N, O and F, is left out, so its count can be short. That limit may run through a band here, so the marks and centres of P 3p may depend on it.", "The highest energy at which Rb 4p holds most of the states is −9.49 eV, and the next band begins 2.40 eV above that.", "The rest of the states lies in shells that aren't named, such as most elements' outer s, or in no orbital, as between the atoms. At the conduction-band bottom it is so large that the named shells are a poor description. Most metals' empty p shells aren't projected on, so their neighbours' counts and shares take in part of that weight.", "The remaining notes are on the crystal's structure and ground state.", "The crystal lies 22 meV per atom above another structure of this formula, one built by analogy with a form of K₃PO₃S, in space group P2_1/m."]}, "run_times": {"this_property": ["Our DFT code, r²SCAN single point with density of states (16 atoms, 4×4×4 k-mesh, 8×8×8 k-mesh for the density of states): 33 s on 16 vCPUs (Intel Xeon)."]}}